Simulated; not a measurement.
{"formula": "NpMo2O6", "space_group": "P4_2/mnm", "property": "relaxed structure and formation energy", "method": {"name": "r²SCAN+U (U = 1 eV on Np and 2.7 eV on Mo)", "program": "dft", "known_error": "On 18 oxides and halides of Np and Pu in our tests, each left out of the fit of its elements' energies, it missed measured formation enthalpies by 0.04 eV per atom on average, but, partly against estimated enthalpies, it put some halides 0.05 to 0.27 too low."}, "notes": ["A learned potential took the relaxation's first steps, and DFT finished it. No distortion of lower symmetry was looked for, except any that an order of spins or orbitals brings, so the crystal may be unstable against one.", "The values with spin–orbit coupling rest on a further run, with no atom moved and the spins started along c. All the others leave it out.", "The hull is built from a list of measured and predicted phases of these elements, in the same method. Most of those were relaxed by a learned potential and then loosely by DFT, which in a few left the potential's cell as it was.", "The energies of the metals with a U, and of O₂, F₂ and Cl₂, each have a shift that is fitted to measured formation enthalpies.", "The states at the Fermi level are averaged over about 0.1 eV.", "A label such as O1 counts that element's sites, in the structure's order.", "The formation energy is relative to Np's fitted energy, Mo's fitted energy and O₂'s fitted energy.", "Our list of phases has no other structure of this formula, so none was compared.", "The moments on neptunium are the spins alone, without the orbital moment, which opposes the spin and is usually as large or larger. The real moments on neptunium, and their order, may be quite different, or they may vanish.", "Neptunium has no stable isotope, so this crystal is radioactive.", "The formation energy isn't corrected for spin–orbit coupling.", "r²SCAN+U can choose the wrong magnetic order, or give one to a crystal that really has none."], "caution": "Some of these results are doubtful; see the notes after them.", "structure": {"cell": {"a": 4.846, "c": 9.778}, "sites": [["Np", "2a", 0, 0, 0], ["Mo", "4e", 0, 0, 0.3325], ["O", "4f", 0.3165, 0.3165, 0], ["O", "8j", 0.2991, 0.2991, 0.327]], "relaxed_in": "r²SCAN+U (U = 1 eV on Np and 2.7 eV on Mo)", "before_relaxation": {"source": "a calculated one from the Alexandria database", "space_group": "P4_2/mnm", "cell": {"a": 4.912, "c": 9.915}, "sites": [["Np", "2a", 0, 0, 0], ["Mo", "4e", 0, 0, 0.333], ["O", "4f", 0.3059, 0.3059, 0], ["O", "8j", 0.3067, 0.3067, 0.3352]]}}, "values": {"formation_energy_eV_per_atom": -2.483, "energy_above_hull_meV_per_atom": 106, "band_gap_eV": 0.0, "states_at_fermi_level_per_eV_per_atom": 0.19, "unenhanced_sommerfeld_coefficient_mJ_per_K2_per_mol_of_atoms": 0.45, "density_g_per_cm3": 7.59, "volume_Å3_per_atom": 12.76, "magnetic_order": "ferromagnetic", "kind_of_order_is_decided_in_this_method": true, "net_moment_μB_per_formula_unit": 7.0, "band_gap_with_spin_orbit_eV": 0.0, "states_at_fermi_level_with_spin_orbit_per_eV_per_atom": 0.2, "dimensions_of_bonding": 3, "is_polar": false, "nearest_neighbours_Å": {"Mo–O": 2.05, "Np–O": 2.17}, "neighbours": {"Np": "6 O (2 at 2.17 and 4 at 2.18 Å) [NpO₆ octahedron, angles 78 to 102°]", "Mo": "6 O (2 at 2.05, 2 at 2.06 and 2 at 2.08 Å) [MoO₆ octahedron, angles 75 to 101°]", "O1": "2 Mo at 2.06 Å and 1 Np at 2.17 Å", "O2": "2 Mo at 2.05 and 2.08 Å and 1 Np at 2.18 Å"}, "shortest_distances_of_other_pairs_Å": {"Np–Mo": 3.25, "Mo–Mo": 3.28}, "lowest_mixture_of_other_formulas": [{"formula": "MoO2", "space_group": "P4_2/mnm", "share_of_atoms": 0.667, "formation_energy_eV_per_atom": -2.052, "structure_is_from": "the Materials Project"}, {"formula": "NpO2", "space_group": "Fm-3m", "share_of_atoms": 0.333, "formation_energy_eV_per_atom": -3.662, "structure_is_from": "the Materials Project"}], "energy_above_that_mixture_meV_per_atom": 106}, "notes_on_the_results": {"notes": ["Through its 6 O, Np shares edges with 2 Mo, and corners with 8 Mo. Through its 6 O, Mo shares edges with 1 Np and 1 Mo, and corners with 4 Np and 4 Mo (Mo–O–Mo 133°).", "Occupations of the f and d shells' natural orbitals, out of 1 for each spin, with U = 2.7 eV on Mo and 1 eV on Np: Np, majority 1.00, 0.99, 0.50, 0.25, 0.21, 0.20, 0.10 and minority 0.14, 0.13, 0.09, 0.05, 0.04 × 2, 0.00; Mo, majority 0.92, 0.88, 0.74, 0.34 × 2 and minority 0.28 × 2, 0.13, 0.12, 0.11. These 5f orbitals are found without spin–orbit coupling, which would mix them, so the real states are combinations of them.", "The electrons with a U may settle in several states, and this is the lowest that a search found in this cell.", "It has no gap, as the valence and conduction bands overlap, by at least 0.21 eV.", "A U works against bonds between atoms of Mo or W, and favours moments in their place. In our tests the U stretched the Mo–Mo pairs of four halides 0.6 to 0.7 Å beyond their measured lengths, which r²SCAN alone missed by 0.2 to 0.3. It stretched two other crystals' by 0.2, and left several as they were. In this crystal, atoms of Mo or W have moments, and their polyhedra share edges or faces. Not all such neighbours really bond. But if these do, their moments, their couplings and the gap may be false, and a form with shorter bonds may be more stable. An oxide may also seem much more stable than it is: of 36 with such moments, the U lowered the energy above the hull in 28, and by over 100 meV per atom in 11.", "With spin–orbit coupling it has no gap, as the valence and conduction bands, of both spins together, overlap by at least 0.23 eV. Without it there is none, as they overlap by at least 0.21 eV. The two overlaps come from different k-points, so a change in them needn't all be the coupling's.", "The crystal comes out as a metal with its U, which suits insulators: a U favours moments, and an order of charges or orbitals that would open a gap can be missed."]}, "run_times": {"relaxation_and_ground_state": ["The learned potential PET-OMat, first guess at the structure, which DFT may not use (18 atoms): 9 s on 4 vCPUs (Intel Xeon).", "r²SCAN+U single point, 14 runs (18 atoms): from 29 s (32 k-points, spin-polarised, light settings) to 4.1 min (150 k-points, spin-polarised, light settings) on 4 vCPUs (Intel Xeon), summing to 18 min.", "r²SCAN+U single point, 16 runs (spin-polarised): from 27 s (18 atoms, 384 k-points) to 13 min (36 atoms, 80 k-points) on 16 vCPUs, summing to 50 min.", "r²SCAN+U single point, 2 runs (36 atoms, 200 k-points, spin-polarised): 4.3 to 9.9 min each on 32 vCPUs (Intel Xeon).", "r²SCAN+U search for the lowest filling of the orbitals, 2 runs (18 atoms, 18 k-points, spin-polarised, light settings): 27 to 45 s each on 4 vCPUs (Intel Xeon).", "r²SCAN+U relaxation, 3 runs (18 atoms, spin-polarised): from 1.8 min (72 k-points, 8 steps) to 4.8 min (192 k-points, 8 steps) on 16 vCPUs (Intel Xeon), summing to 9.1 min.", "r²SCAN+U relaxation, 2 runs (36 atoms, spin-polarised): 9.3 min (96 k-points, 2 steps) and 26 min (54 k-points, 10 steps) on 32 vCPUs (Intel Xeon).", "r²SCAN+U relaxation, with its SCF unconverged, 2 runs (36 atoms, spin-polarised): 4.1 min (54 k-points) and 7.3 min (96 k-points) on 16 vCPUs (Intel Xeon).", "r²SCAN+U single point with band energies, 4 runs (18 atoms, 384 k-points, spin-polarised): from 27 s (bands at 10 k-points) to 85 s (bands at 327 k-points) on 16 vCPUs (Intel Xeon), summing to 3.6 min.", "r²SCAN+U single point with density of states (18 atoms, 72 k-points, 576-point k-mesh for the density of states, spin-polarised): 37 s on 16 vCPUs (Intel Xeon).", "r²SCAN+U+SOC single point with density of states (18 atoms, 72 k-points, 576-point k-mesh for the density of states): 5.5 min on 16 vCPUs (Intel Xeon).", "r²SCAN+U+SOC single point with band energies (18 atoms, 72 k-points, bands at 18 k-points): 2.8 min on 16 vCPUs (Intel Xeon).", "Together these used 50 vCPU-hours."]}}